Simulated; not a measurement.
{"formula": "NaMgNiAtO6", "space_group": "P312", "property": "refractive index and optical absorption", "method": {"name": "r²SCAN+U by independent particles, moved to HSE06's gap, without excitons, local fields, phonons or spin–orbit coupling", "program": "dft", "known_error": "We have no test on magnets, and in our tests on 54 other crystals with direct gaps over 1.2 eV, it missed the refractive index measured below the gap by 3% on average."}, "notes": ["In a magnet one shift for all transitions is crude, and those within an ion's own shell, which colour many such crystals, are missing. If p, d or f levels of At form a band edge, spin–orbit coupling mixes them, which can brighten a weak or forbidden transition, though not one that parity forbids, and can shrink the spread between polarisations.", "The onsets share the error of HSE06's gap. In our tests on 44 magnetic insulators of 3d metals, HSE06 missed the measured gap, mostly an edge of absorption, by 0.7 eV on average, and was usually too wide.", "The remaining notes are on the crystal's structure and ground state.", "Nearly all the compounds of At from which the hull is built are copies of like elements' compounds, so a missing competing phase is likelier than usual.", "Spin–orbit coupling, left out unless a result names it, is strong in At. In our r²SCAN tests it raised four astatides' formation energies by 0.2 eV per At atom, lowered KAtF₄'s by as much, and narrowed the astatides' gaps by up to 0.9 eV.", "In our tests on oxides of divalent Mn or Ni, the gap in r²SCAN with a U was mostly too narrow, by up to 1.8 eV.", "r²SCAN+U can choose the wrong magnetic order, or give one to a crystal that really has none."], "caution": "Some of these results are doubtful; see the notes after them.", "structure": {"cell": {"a": 5.286, "c": 5.807}, "sites": [["Na", "1a", 0, 0, 0], ["Mg", "1b", 0, 0, 0.5], ["Ni", "1d", "1/3", "2/3", 0.5], ["At", "1f", "2/3", "1/3", 0.5], ["O", "6l", 0.3429, 0.0115, 0.6828]], "relaxed_in": "r²SCAN+U (U = 2.4 eV on Ni)", "starting_structure": "a guess, made by putting other elements into another crystal's structure, with its cell estimated from like compounds, by learned potentials and a fit to DFT's volumes"}, "values": {"refractive_index_at_long_wavelengths": 1.89, "electronic_permittivity": 3.58, "refractive_index_at_589_nm": 1.98, "refractive_index_at_589_nm_by_polarisation": {"across c": 2.07, "along c": 1.8}, "birefringence_at_long_wavelengths": 0.21, "birefringence_at_589_nm": 0.266, "abbe_number": null, "onset_of_direct_absorption_at_1_per_μm_eV": 2.76, "onset_above_band_gap_eV": 0.5, "onset_of_direct_absorption_at_10_per_μm_eV": 2.92, "direct_absorption_at_589_nm_per_μm": 0, "efficiency_of_an_ideal_solar_cell_0.5_μm_thick_by_direct_absorption_percent": 7.3}, "ground_state": {"method": "r²SCAN+U", "program": "dft", "energy_above_hull_meV_per_atom": 108, "magnetic_order": "antiferromagnetic"}, "notes_on_the_results": {"notes": ["Every transition is moved up by 0.99 eV, which makes the least direct gap 2.30 eV, as in HSE06. The band gap in HSE06 is 2.26 eV, and without phonons nothing is absorbed between the two.", "The transition across r²SCAN+U's least direct gap is forbidden or nearly so: its Kane energy 2|p|²/m is under 0.01 eV. The first transition at that point whose mean Kane energy is 1 eV or more lies 1.26 eV higher.", "Direct absorption that is under 1 per μm, but can still matter in a thick piece, begins at the least direct gap of 2.30 eV.", "Some polarisation reaches 1 per μm at 2.70 eV, and at 3.35 eV all of them do, a spread of 0.65 eV. By axis, it is first reached at 2.72 eV across c and 3.34 eV along c. In between, the strongest absorption falls back to 0.54 per μm, at 3.07 eV.", "Up to 9 eV, the mean ε₂, smoothed by 0.1 eV, has 6 peaks, of which the lowest in energy and the most prominent are 0.83 at 2.9 eV, 2.4 at 4.3 eV, 2.2 at 7.3 eV and 7.7 at 8.7 eV.", "The mean index rises by 0.1087 from 656 to 486 nm, for an Abbe number of 9.0, which doesn't count, since the crystal absorbs at or near those wavelengths.", "Sunlight (AM1.5G) offers 9.5 mA/cm² above the band gap of 2.26 eV, of which a film 500 nm thick on a mirror, with no reflection at its front, absorbs 4.1. With only the radiative loss of a perfect absorber with that gap, a film's efficiency would be 7.3%.", "The order of its spins splits polarisations that the given structure makes alike, so the spread of the onsets is unsure, and the birefringence may owe something to that order."]}, "run_times": {"this_property": ["HSE06 single point with band energies (20 atoms, 32 k-points, bands at 2 k-points, spin-polarised): 2.0 min on 16 vCPUs (AMD EPYC).", "r²SCAN+U single point with independent-particle optics, 2 runs (20 atoms, 192 k-points, spin-polarised): 75 s (1 k-point for the optics, 36 empty bands) and 24 min (71 empty bands, k·p interpolation between the k-points) on 16 vCPUs.", "Together these used 7.2 vCPU-hours."]}}